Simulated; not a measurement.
{"formula": "Cu3Ga2(SeO3)6", "space_group": "P2_1/c", "property": "vacancy", "of": {"defect": "O vacancy", "site": ["O", "4e", 0.017, 0.5362, 0.2451], "charge": 0}, "method": {"name": "r²SCAN supercell, relaxed in a fixed cell", "program": "dft", "known_error": "In 25 pure metals the vacancy's energy was 0.3 eV from the measured one on average and up to 1.1 eV off, and O's in twelve oxides 0.8 eV and up to 1.9; no alloy or metallic compound was checked, and of magnetic compounds only two oxides, whose O vacancies were 0.3 and 0.9 eV too high."}, "notes": ["It is in an antiferromagnetic supercell of 116 atoms that repeats every 11.2 Å.", "In the compound the chemical potential of O is at most its element's, and wherever it is lower, the vacancy costs less by as much.", "Only the neutral defect was calculated, though in a crystal with a gap a charged one may cost less.", "An element's sites are numbered in the order in which the structure lists them.", "The remaining notes are on the crystal's structure and ground state.", "r²SCAN can choose the wrong magnetic order, or give one to a crystal that really has none."], "caution": "The crystal's structure or ground state is in some doubt; see the notes after the results.", "values": {"formation_energy_with_its_atom_put_in_its_element_eV": 2.26, "the_same_with_no_atom_moved_eV": 2.67, "element_as": "O₂ molecules", "change_of_net_moment_muB": 0.0}, "structure": {"cell": {"a": 12.279, "b": 8.19, "c": 7.605, "beta": 95.84}, "sites": [["Cu", "2a", 0, 0, 0], ["Cu", "4e", 0.1206, 0.1243, 0.3681], ["Ga", "4e", 0.3254, 0.5064, 0.1342], ["Se", "4e", 0.1069, 0.6885, 0.1877], ["Se", "4e", 0.2866, 0.0972, 0.0517], ["Se", "4e", 0.4561, 0.698, 0.862], ["O", "4e", -0.0009, 0.7335, 0.5427], ["O", "4e", 0.017, 0.5362, 0.2451], ["O", "4e", 0.1781, 0.0323, 0.154], ["O", "4e", 0.177, 0.594, 0.0364], ["O", "4e", 0.2465, 0.0171, 0.8496], ["O", "4e", 0.2498, 0.1985, 0.5126], ["O", "4e", 0.3673, 0.7331, 0.1913], ["O", "4e", 0.3869, 0.526, 0.9116], ["O", "4e", 0.4463, 0.1107, 0.756]], "relaxed_in": "r²SCAN", "starting_structure": "a measured one from the Crystallography Open Database"}, "ground_state": {"method": "r²SCAN", "program": "dft", "energy_above_hull_meV_per_atom": 0, "magnetic_order": "antiferromagnetic"}, "notes_on_the_results": {"notes": ["Of the sites that DFT relaxed, the cheapest is O2.", "Relaxing moves the nearest atoms: 1 Se by 0.19 Å inwards; 2 Cu by between 0.06 Å inwards and 0.07 Å outwards.", "The crystal's gap in r²SCAN is 1.22 eV, and the vacancy leaves 1.0 electrons in it, about 0.7 eV above the valence band. Its empty levels lie down to about 0.1 eV under the conduction band, and further filled levels lie up to about 0.3 eV above the valence band.", "A learned potential (PET-OMat) gave DFT its first guesses, and found no other low minimum by pushing the atoms around this vacancy. From the undistorted crystal, DFT reached the same energy. Also relaxed: O1, 0.08 eV higher (its largest move is O's 0.28 Å, its shortest new contact is Cu–Se at 2.66 Å and its highest filled level lies about 0.4 eV above the valence band); O3, 0.10 eV higher (its largest move is Se's 0.22 Å and its highest filled level lies about 0.7 eV above the valence band); O5, 0.16 eV higher (its largest move is Ga's 0.24 Å and its highest filled level lies about 0.9 eV above the valence band); O7, 0.23 eV higher; O6, 0.28 eV higher; O8, 0.30 eV higher; O4, 0.37 eV higher; O9, 0.62 eV higher.", "The remaining notes are on the crystal's structure and ground state.", "Without a U, the gap in r²SCAN of a compound with moments on an open d shell can be several times too narrow."]}, "run_times": {"this_property": ["The learned potential PET-OMat, relaxations of a supercell with a vacancy (115 atoms, 9 defect positions): 5.4 min on 16 vCPUs (AMD EPYC).", "r²SCAN relaxation in a fixed cell, 17 runs (4 k-points, spin-polarised): from 87 s (115 atoms, 8 steps) to 10 min (115 atoms, 18 steps) on 16 vCPUs, summing to 65 min.", "r²SCAN single point, 21 runs (spin-polarised): from 40 s (115 atoms, 4 k-points) to 5.8 min (115 atoms, 12 k-points) on 16 vCPUs, summing to 37 min.", "Together these used 29 vCPU-hours.", "Its runs, timed or not, include those on the perfect crystal, but not any shared ones behind its element's energy."]}}